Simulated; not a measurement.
{"formula": "V2Pd6Pt", "space_group": "C2/m", "property": "magnetic moments under pressure", "method": {"name": "r²SCAN, from cells of slightly less and more volume with the shape and atoms relaxed, at 0 K", "program": "dft", "known_error": "In our tests of r²SCAN on three strongly magnetic metals, the net moment's fall with pressure was within 12% of the measured one in two of them, but three times too small in YFe₂, and in 29 crystals whose d ln m/d ln V was 1 or more, another meta-GGA found no magnetic order in half, and typically differed by a factor of two in the rest."}, "notes": ["The values leave out spin–orbit coupling.", "The remaining notes are on the crystal's structure and ground state.", "r²SCAN can give a metal moments that are too large, or that the real one lacks, and can choose the wrong order."], "structure": {"cell": {"a": 11.748, "b": 3.818, "c": 6.183, "beta": 108.33}, "sites": [["V", "4i", 0.4426, 0, 0.6725], ["Pd", "4i", 0.1051, 0, 0.6625], ["Pd", "4i", 0.2187, 0, 0.3375], ["Pd", "4i", 0.3345, 0, -0.0006], ["Pt", "2a", 0, 0, 0]], "relaxed_in": "r²SCAN", "starting_structure": "a calculated one from the Alexandria database"}, "values": {"log_moment_slope_with_log_volume": 2.07, "hydrostatic_bulk_modulus_GPa": 186}, "ground_state": {"method": "r²SCAN", "program": "dft", "energy_above_hull_meV_per_atom": 26, "magnetic_order": "antiferromagnetic"}, "notes_on_the_results": {"notes": ["With 2% less and more volume (steps of 0.02 in ln V), and the shape and atoms relaxed, in the same magnetic order, the pressure changes by +3.93 and −3.51 GPa, which is a bulk modulus of 186 GPa. Each 1% of volume changes a by 0.35%, b by 0.30% and c by 0.35%, and the angles too.", "The integral of the spin density's size, which is 0.46 μB per atom, changes by −4.30% when squeezed and by +3.96% when stretched, so d ln m/d ln V is 2.07."]}, "run_times": {"this_property": ["r²SCAN relaxation in a fixed cell, 9 runs (18 atoms, 378 k-points, spin-polarised): from 62 s to 4.3 min (both of those: 3 steps) on 16 vCPUs, summing to 26 min."]}}